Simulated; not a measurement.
{"series": "Ions by the loss of X from SiF2IX, in the gas", "what_changes": "the ligand X", "about": "These values are gathered from the members' own records, and the series may have further members that aren't given here. A pair of members is compared in the methods that have both. The methods disagree on it if two put it in opposite orders, each by more than any stated margin, and it's otherwise too close to tell if one is within that margin. Signs are counted likewise. A percentage is null where the mean size is within the margin. Agreement between methods doesn't show that they're right.", "quantities": [{"quantity": "the threshold at 0 K of dissociative attachment, with the electron on what is lost, in eV", "methods_and_checks": ["A threshold is the least energy that an electron has to bring for the parts at rest, with no barrier or resonance calculated, and a negative one means that the step gives out energy. Single points in PySCF, in a triple-zeta basis with diffuse functions (quadruple zeta for CCSD(T)), on ωB97X-D3(BJ) structures, with a shared spin–orbit shift and, unless the value is vertical, zero-point energy. A member may never have been made. Each ion has the lowest form that any start reached. Other isomers weren't searched for, and may lie lower. Thresholds of attachment aren't checked against measurements."], "members": [{"member": "e⁻ + SiHF2I → SiF2I + H⁻ (X = H)", "ωB97M-V": 3.21, "PBE0-D3(BJ)": 3.16, "r²SCAN-D4": 3.07, "B2GP-PLYP-D3(BJ)": 3.36, "CCSD(T)": 3.27}, {"member": "e⁻ + SiF2ClI → SiF2I + Cl⁻ (X = Cl)", "ωB97M-V": 1.25, "PBE0-D3(BJ)": 1.14, "r²SCAN-D4": 1.09, "B2GP-PLYP-D3(BJ)": 1.18, "CCSD(T)": 1.26}, {"member": "e⁻ + SiF2BrI → SiF2I + Br⁻ (X = Br)", "ωB97M-V": 0.77, "PBE0-D3(BJ)": 0.67, "r²SCAN-D4": 0.61, "B2GP-PLYP-D3(BJ)": 0.72, "CCSD(T)": 0.75}], "agreement": {"margin": 0.05, "all methods": {"on_each_member's_sign": {"agree": 3, "disagree": 0}, "on_each_pair's_order": {"agree": 3, "disagree": 0}}, "PBE0-D3(BJ) against ωB97M-V": {"on_each_member's_sign": {"agree": 3, "disagree": 0}, "on_each_pair's_order": {"agree": 3, "disagree": 0}, "mean_difference": -0.0867, "mean_absolute_difference_as_percent_of_the_mean_size": 5.0, "mean_absolute_difference_in_changes_between_members_as_percent_of_their_mean_size": 2.5}, "r²SCAN-D4 against ωB97M-V": {"on_each_member's_sign": {"agree": 3, "disagree": 0}, "on_each_pair's_order": {"agree": 3, "disagree": 0}, "mean_difference": -0.153, "mean_absolute_difference_as_percent_of_the_mean_size": 8.8, "mean_absolute_difference_in_changes_between_members_as_percent_of_their_mean_size": 0.8}, "B2GP-PLYP-D3(BJ) against ωB97M-V": {"on_each_member's_sign": {"agree": 3, "disagree": 0}, "on_each_pair's_order": {"agree": 3, "disagree": 0}, "mean_difference": 0.01, "mean_absolute_difference_as_percent_of_the_mean_size": 5.2, "mean_absolute_difference_in_changes_between_members_as_percent_of_their_mean_size": 9.0}, "CCSD(T) against ωB97M-V": {"on_each_member's_sign": {"agree": 3, "disagree": 0}, "on_each_pair's_order": {"agree": 3, "disagree": 0}, "mean_difference": 0.0167, "mean_absolute_difference_as_percent_of_the_mean_size": 1.7, "mean_absolute_difference_in_changes_between_members_as_percent_of_their_mean_size": 3.3}}}, {"quantity": "the threshold at 0 K of dissociative ionisation, in eV", "methods_and_checks": ["A threshold is the least energy that an electron has to bring for the parts at rest, with no barrier or resonance calculated, and a negative one means that the step gives out energy. Single points in PySCF, in a triple-zeta basis with diffuse functions (quadruple zeta for CCSD(T)), on ωB97X-D3(BJ) structures, with a shared spin–orbit shift and, unless the value is vertical, zero-point energy. A member may never have been made. Each ion has the lowest form that any start reached. Other isomers weren't searched for, and may lie lower. The check that follows covers only the members that are marked as within it. On 16 measured thresholds of dissociative ionisation (of halomethanes, three hydrides and three carbonyls), ωB97M-V is off by a mean of 0.25 eV (2.1%), which passes the limit of 3% that was set beforehand, as do its trends."], "members": [{"member": "e⁻ + SiHF2I → SiF2I⁺ + H + 2 e⁻ (X = H)", "ωB97M-V": 12.03, "PBE0-D3(BJ)": 11.97, "r²SCAN-D4": 12.0, "B2GP-PLYP-D3(BJ)": 11.95, "CCSD(T)": 12.06}, {"member": "e⁻ + SiF2ClI → SiF2I⁺ + Cl + 2 e⁻ (X = Cl)", "ωB97M-V": 12.89, "PBE0-D3(BJ)": 12.89, "r²SCAN-D4": 12.92, "B2GP-PLYP-D3(BJ)": 12.78, "CCSD(T)": 12.86}, {"member": "e⁻ + SiF2BrI → SiF2I⁺ + Br + 2 e⁻ (X = Br)", "ωB97M-V": 12.06, "PBE0-D3(BJ)": 12.16, "r²SCAN-D4": 12.19, "B2GP-PLYP-D3(BJ)": 12.04, "CCSD(T)": 12.08}], "agreement": {"margin": 0.05, "all methods": {"on_each_member's_sign": {"agree": 3, "disagree": 0}, "on_each_pair's_order": {"agree": 2, "disagree": 0, "too_close_to_tell": 1}}, "PBE0-D3(BJ) against ωB97M-V": {"on_each_member's_sign": {"agree": 3, "disagree": 0}, "on_each_pair's_order": {"agree": 2, "disagree": 0, "too_close_to_tell": 1}, "mean_difference": 0.0133, "mean_absolute_difference_as_percent_of_the_mean_size": 0.4, "mean_absolute_difference_in_changes_between_members_as_percent_of_their_mean_size": 18.6}, "r²SCAN-D4 against ωB97M-V": {"on_each_member's_sign": {"agree": 3, "disagree": 0}, "on_each_pair's_order": {"agree": 2, "disagree": 0, "too_close_to_tell": 1}, "mean_difference": 0.0433, "mean_absolute_difference_as_percent_of_the_mean_size": 0.5, "mean_absolute_difference_in_changes_between_members_as_percent_of_their_mean_size": 18.6}, "B2GP-PLYP-D3(BJ) against ωB97M-V": {"on_each_member's_sign": {"agree": 3, "disagree": 0}, "on_each_pair's_order": {"agree": 2, "disagree": 0, "too_close_to_tell": 1}, "mean_difference": -0.07, "mean_absolute_difference_as_percent_of_the_mean_size": 0.6, "mean_absolute_difference_in_changes_between_members_as_percent_of_their_mean_size": 10.5}, "CCSD(T) against ωB97M-V": {"on_each_member's_sign": {"agree": 3, "disagree": 0}, "on_each_pair's_order": {"agree": 2, "disagree": 0, "too_close_to_tell": 1}, "mean_difference": 0.00667, "mean_absolute_difference_as_percent_of_the_mean_size": 0.2, "mean_absolute_difference_in_changes_between_members_as_percent_of_their_mean_size": 7.0}}}, {"quantity": "the threshold at 0 K of dissociative attachment, with the electron on what remains, in eV", "methods_and_checks": ["A threshold is the least energy that an electron has to bring for the parts at rest, with no barrier or resonance calculated, and a negative one means that the step gives out energy. Single points in PySCF, in a triple-zeta basis with diffuse functions (quadruple zeta for CCSD(T)), on ωB97X-D3(BJ) structures, with a shared spin–orbit shift and, unless the value is vertical, zero-point energy. A member may never have been made. Each ion has the lowest form that any start reached. Other isomers weren't searched for, and may lie lower. Thresholds of attachment aren't checked against measurements."], "members": [{"member": "e⁻ + SiHF2I → SiF2I⁻ + H (X = H)", "ωB97M-V": 0.96, "PBE0-D3(BJ)": 0.98, "r²SCAN-D4": 1.08, "B2GP-PLYP-D3(BJ)": 1.07, "CCSD(T)": 1.12}, {"member": "e⁻ + SiF2ClI → SiF2I⁻ + Cl (X = Cl)", "ωB97M-V": 1.83, "PBE0-D3(BJ)": 1.9, "r²SCAN-D4": 2.0, "B2GP-PLYP-D3(BJ)": 1.9, "CCSD(T)": 1.91}, {"member": "e⁻ + SiF2BrI → SiF2I⁻ + Br (X = Br)", "ωB97M-V": 0.99, "PBE0-D3(BJ)": 1.17, "r²SCAN-D4": 1.27, "B2GP-PLYP-D3(BJ)": 1.15, "CCSD(T)": 1.13}], "agreement": {"margin": 0.05, "all methods": {"on_each_member's_sign": {"agree": 3, "disagree": 0}, "on_each_pair's_order": {"agree": 2, "disagree": 0, "too_close_to_tell": 1}}, "PBE0-D3(BJ) against ωB97M-V": {"on_each_member's_sign": {"agree": 3, "disagree": 0}, "on_each_pair's_order": {"agree": 2, "disagree": 0, "too_close_to_tell": 1}, "mean_difference": 0.09, "mean_absolute_difference_as_percent_of_the_mean_size": 7.1, "mean_absolute_difference_in_changes_between_members_as_percent_of_their_mean_size": 18.4}, "r²SCAN-D4 against ωB97M-V": {"on_each_member's_sign": {"agree": 3, "disagree": 0}, "on_each_pair's_order": {"agree": 2, "disagree": 0, "too_close_to_tell": 1}, "mean_difference": 0.19, "mean_absolute_difference_as_percent_of_the_mean_size": 15.1, "mean_absolute_difference_in_changes_between_members_as_percent_of_their_mean_size": 18.4}, "B2GP-PLYP-D3(BJ) against ωB97M-V": {"on_each_member's_sign": {"agree": 3, "disagree": 0}, "on_each_pair's_order": {"agree": 2, "disagree": 0, "too_close_to_tell": 1}, "mean_difference": 0.113, "mean_absolute_difference_as_percent_of_the_mean_size": 9.0, "mean_absolute_difference_in_changes_between_members_as_percent_of_their_mean_size": 10.3}, "CCSD(T) against ωB97M-V": {"on_each_member's_sign": {"agree": 3, "disagree": 0}, "on_each_pair's_order": {"agree": 2, "disagree": 0, "too_close_to_tell": 1}, "mean_difference": 0.127, "mean_absolute_difference_as_percent_of_the_mean_size": 10.1, "mean_absolute_difference_in_changes_between_members_as_percent_of_their_mean_size": 9.2}}}]}